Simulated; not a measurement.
{"formula": "Sb3TeS6", "space_group": "P2_1/m", "property": "shifts of the vibrations at Γ with pressure", "method": {"name": "harmonic modes at Γ, from force constants by displacements in r²SCAN+rVV10, in cells with 2% less and more volume, with the shape and atoms relaxed", "program": "The DFT code, with our own scripts for the modes and their slopes", "known_error": "In our only test on a metal, Sb, the slope was nearly twice the measured one, while in 14 insulators without moments, half of 62 measured slopes, all under 10 cm⁻¹ per GPa, were met within 0.4."}, "notes": ["A Grüneisen parameter is −d ln ν/d ln V, and a slope is that times the frequency over the bulk modulus, both at zero pressure and 0 K.", "A line whose frequency is imaginary or zero is given no shift.", "Under 50 cm⁻¹ neither a Grüneisen parameter nor a slope counts as a value, since a small error in the forces can change them much.", "In our tests, two codes' Grüneisen parameters differed by up to 0.15 for lines above 170 cm⁻¹, and mostly by up to 0.4 for those from 90 to 150, and none under 90 was compared. For a line near 90 cm⁻¹ that pressure softens fast, they were −5.9 and −4.4.", "The cell's angles change too, so the axes' changes needn't add up to the volume's.", "A negative frequency is an imaginary one.", "The k-points can move a metal's low modes far: in our tests a denser mesh raised one by half in one metal, and made a large imaginary one real in another.", "Wavevectors q are in the reciprocal axes of the conventional cell.", "The values leave out spin–orbit coupling."], "caution": "Some of these results are doubtful; see the notes after them.", "structure": {"cell": {"a": 12.329, "b": 4.098, "c": 11.532, "beta": 114.3}, "sites": [["Sb", "2e", 0.0634, 0.25, 0.3544], ["Sb", "2e", 0.4018, 0.25, 0.8579], ["Sb", "2e", 0.6397, 0.25, 0.5379], ["Te", "2e", 0.8431, 0.25, 0.016], ["S", "2e", 0.0443, 0.25, 0.8927], ["S", "2e", 0.2386, 0.25, 0.2982], ["S", "2e", 0.4353, 0.25, 0.0828], ["S", "2e", 0.4885, 0.25, 0.6277], ["S", "2e", 0.762, 0.25, 0.1745], ["S", "2e", 0.8737, 0.25, 0.4983]], "relaxed_in": "r²SCAN+rVV10", "starting_structure": "a calculated one from the Alexandria database"}, "values": {"highest_mode_slope_cm-1_per_GPa": null, "highest_mode_gruneisen_parameter": null, "least_gruneisen_parameter_of_modes_from_50_cm-1": null, "modes": [{"frequency_cm-1": -119, "symmetry": "Au", "allowed_in": "infrared", "gruneisen_parameter": null, "slope_cm-1_per_GPa": null, "kinetic_energy_and_motion": "S 68%, Te 29%; stretches Te–S"}, {"frequency_cm-1": -103, "symmetry": "Bg", "allowed_in": "Raman", "gruneisen_parameter": null, "slope_cm-1_per_GPa": null, "kinetic_energy_and_motion": "S 50%, Te 47%; stretches Te–S"}, {"frequency_cm-1": -34, "symmetry": "Bg", "allowed_in": "Raman", "gruneisen_parameter": null, "slope_cm-1_per_GPa": null, "kinetic_energy_and_motion": "Sb 89%; stretches Sb–S"}, {"frequency_cm-1": -31, "symmetry": "Au", "allowed_in": "infrared", "gruneisen_parameter": null, "slope_cm-1_per_GPa": null, "kinetic_energy_and_motion": "Sb 82%; stretches Sb–S"}, {"frequency_cm-1": 5, "symmetry": "Au", "allowed_in": "infrared", "gruneisen_parameter": null, "slope_cm-1_per_GPa": null, "kinetic_energy_and_motion": "Sb 85%"}, {"frequency_cm-1": 28, "symmetry": "Bu", "allowed_in": "infrared", "gruneisen_parameter": null, "slope_cm-1_per_GPa": null, "kinetic_energy_and_motion": "Sb 55%, S 28%, Te 17%"}, {"frequency_cm-1": 33, "symmetry": "Ag", "allowed_in": "Raman", "gruneisen_parameter": null, "slope_cm-1_per_GPa": null, "kinetic_energy_and_motion": "Sb 53%, S 28%, Te 19%"}, {"frequency_cm-1": 33, "symmetry": "Bg", "allowed_in": "Raman", "gruneisen_parameter": null, "slope_cm-1_per_GPa": null, "kinetic_energy_and_motion": "Sb 97%"}, {"frequency_cm-1": 35, "symmetry": "Bu", "allowed_in": "infrared", "gruneisen_parameter": null, "slope_cm-1_per_GPa": null, "kinetic_energy_and_motion": "Sb 58%, S 21%, Te 21%"}, {"frequency_cm-1": 37, "symmetry": "Au", "allowed_in": "infrared", "gruneisen_parameter": null, "slope_cm-1_per_GPa": null, "kinetic_energy_and_motion": "S 41%, Sb 36%, Te 23%"}, {"frequency_cm-1": 39, "symmetry": "Ag", "allowed_in": "Raman", "gruneisen_parameter": null, "slope_cm-1_per_GPa": null, "kinetic_energy_and_motion": "Te 38%, Sb 35%, S 27%"}, {"frequency_cm-1": 49, "symmetry": "Bu", "allowed_in": "infrared", "gruneisen_parameter": null, "slope_cm-1_per_GPa": null, "kinetic_energy_and_motion": "Sb 59%, S 29%"}, {"frequency_cm-1": 53, "symmetry": "Bg", "allowed_in": "Raman", "gruneisen_parameter": null, "slope_cm-1_per_GPa": null, "kinetic_energy_and_motion": "Sb 85%, S 15%"}, {"frequency_cm-1": 56, "symmetry": "Ag", "allowed_in": "Raman", "gruneisen_parameter": null, "slope_cm-1_per_GPa": null, "kinetic_energy_and_motion": "Te 45%, Sb 35%, S 20%"}, {"frequency_cm-1": 62, "symmetry": "Ag", "allowed_in": "Raman", "gruneisen_parameter": null, "slope_cm-1_per_GPa": null, "kinetic_energy_and_motion": "Sb 75%, S 17%"}, {"frequency_cm-1": 67, "symmetry": "Bg", "allowed_in": "Raman", "gruneisen_parameter": null, "slope_cm-1_per_GPa": null, "kinetic_energy_and_motion": "Te 50%, S 47%"}, {"frequency_cm-1": 69, "symmetry": "Bu", "allowed_in": "infrared", "gruneisen_parameter": null, "slope_cm-1_per_GPa": null, "kinetic_energy_and_motion": "Sb 42%, Te 33%, S 25%"}, {"frequency_cm-1": 78, "symmetry": "Ag", "allowed_in": "Raman", "gruneisen_parameter": null, "slope_cm-1_per_GPa": null, "kinetic_energy_and_motion": "Sb 51%, Te 25%, S 24%"}, {"frequency_cm-1": 82, "symmetry": "Au", "allowed_in": "infrared", "gruneisen_parameter": null, "slope_cm-1_per_GPa": null, "kinetic_energy_and_motion": "S 78%, Sb 22%"}, {"frequency_cm-1": 91, "symmetry": "Bu", "allowed_in": "infrared", "gruneisen_parameter": null, "slope_cm-1_per_GPa": null, "kinetic_energy_and_motion": "Sb 35%, Te 34%, S 31%"}, {"frequency_cm-1": 98, "symmetry": "Au", "allowed_in": "infrared", "gruneisen_parameter": null, "slope_cm-1_per_GPa": null, "kinetic_energy_and_motion": "S 78%, Te 19%; stretches Sb–S"}, {"frequency_cm-1": 102, "symmetry": "Ag", "allowed_in": "Raman", "gruneisen_parameter": null, "slope_cm-1_per_GPa": null, "kinetic_energy_and_motion": "Sb 64%, Te 21%"}, {"frequency_cm-1": 104, "symmetry": "Bu", "allowed_in": "infrared", "gruneisen_parameter": null, "slope_cm-1_per_GPa": null, "kinetic_energy_and_motion": "Sb 76%, S 23%"}, {"frequency_cm-1": 119, "symmetry": "Bg", "allowed_in": "Raman", "gruneisen_parameter": null, "slope_cm-1_per_GPa": null, "kinetic_energy_and_motion": "S 89%"}, {"frequency_cm-1": 123, "symmetry": "Bu", "allowed_in": "infrared", "gruneisen_parameter": null, "slope_cm-1_per_GPa": null, "kinetic_energy_and_motion": "S 82%, Sb 16%"}, {"frequency_cm-1": 128, "symmetry": "Ag", "allowed_in": "Raman", "gruneisen_parameter": null, "slope_cm-1_per_GPa": null, "kinetic_energy_and_motion": "Sb 77%, S 23%"}, {"frequency_cm-1": 137, "symmetry": "Ag", "allowed_in": "Raman", "gruneisen_parameter": null, "slope_cm-1_per_GPa": null, "kinetic_energy_and_motion": "Sb 69%, S 31%"}, {"frequency_cm-1": 147, "symmetry": "Bu", "allowed_in": "infrared", "gruneisen_parameter": null, "slope_cm-1_per_GPa": null, "kinetic_energy_and_motion": "S 79%, Sb 21%"}, {"frequency_cm-1": 161, "symmetry": "Au", "allowed_in": "infrared", "gruneisen_parameter": null, "slope_cm-1_per_GPa": null, "kinetic_energy_and_motion": "S 85%, Sb 15%; stretches Sb–S"}, {"frequency_cm-1": 161, "symmetry": "Ag", "allowed_in": "Raman", "gruneisen_parameter": null, "slope_cm-1_per_GPa": null, "kinetic_energy_and_motion": "S 67%, Sb 32%"}, {"frequency_cm-1": 168, "symmetry": "Bg", "allowed_in": "Raman", "gruneisen_parameter": null, "slope_cm-1_per_GPa": null, "kinetic_energy_and_motion": "S 98%; stretches Sb–S"}, {"frequency_cm-1": 172, "symmetry": "Ag", "allowed_in": "Raman", "gruneisen_parameter": null, "slope_cm-1_per_GPa": null, "kinetic_energy_and_motion": "S 92%"}, {"frequency_cm-1": 180, "symmetry": "Bg", "allowed_in": "Raman", "gruneisen_parameter": null, "slope_cm-1_per_GPa": null, "kinetic_energy_and_motion": "S 91%; stretches Sb–S"}, {"frequency_cm-1": 190, "symmetry": "Bu", "allowed_in": "infrared", "gruneisen_parameter": null, "slope_cm-1_per_GPa": null, "kinetic_energy_and_motion": "S 75%, Sb 22%; stretches Sb–S"}, {"frequency_cm-1": 194, "symmetry": "Au", "allowed_in": "infrared", "gruneisen_parameter": null, "slope_cm-1_per_GPa": null, "kinetic_energy_and_motion": "S 99%; stretches Sb–S"}, {"frequency_cm-1": 197, "symmetry": "Ag", "allowed_in": "Raman", "gruneisen_parameter": null, "slope_cm-1_per_GPa": null, "kinetic_energy_and_motion": "S 79%, Sb 18%; stretches Sb–S"}, {"frequency_cm-1": 202, "symmetry": "Au", "allowed_in": "infrared", "gruneisen_parameter": null, "slope_cm-1_per_GPa": null, "kinetic_energy_and_motion": "S 100%; stretches Sb–S"}, {"frequency_cm-1": 204, "symmetry": "Ag", "allowed_in": "Raman", "gruneisen_parameter": null, "slope_cm-1_per_GPa": null, "kinetic_energy_and_motion": "S 86%"}, {"frequency_cm-1": 204, "symmetry": "Bg", "allowed_in": "Raman", "gruneisen_parameter": null, "slope_cm-1_per_GPa": null, "kinetic_energy_and_motion": "S 99%; stretches Sb–S"}, {"frequency_cm-1": 211, "symmetry": "Bg", "allowed_in": "Raman", "gruneisen_parameter": null, "slope_cm-1_per_GPa": null, "kinetic_energy_and_motion": "S 100%; stretches Sb–S"}, {"frequency_cm-1": 213, "symmetry": "Bu", "allowed_in": "infrared", "gruneisen_parameter": null, "slope_cm-1_per_GPa": null, "kinetic_energy_and_motion": "S 78%; stretches Sb–S"}, {"frequency_cm-1": 219, "symmetry": "Bu", "allowed_in": "infrared", "gruneisen_parameter": null, "slope_cm-1_per_GPa": null, "kinetic_energy_and_motion": "S 96%; stretches Sb–S"}, {"frequency_cm-1": 225, "symmetry": "Ag", "allowed_in": "Raman", "gruneisen_parameter": null, "slope_cm-1_per_GPa": null, "kinetic_energy_and_motion": "S 90%; stretches Sb–S"}, {"frequency_cm-1": 234, "symmetry": "Ag", "allowed_in": "Raman", "gruneisen_parameter": null, "slope_cm-1_per_GPa": null, "kinetic_energy_and_motion": "S 91%; stretches Sb–S"}, {"frequency_cm-1": 240, "symmetry": "Bu", "allowed_in": "infrared", "gruneisen_parameter": null, "slope_cm-1_per_GPa": null, "kinetic_energy_and_motion": "S 86%; stretches Sb–S"}, {"frequency_cm-1": 258, "symmetry": "Bu", "allowed_in": "infrared", "gruneisen_parameter": null, "slope_cm-1_per_GPa": null, "kinetic_energy_and_motion": "S 77%, Sb 23%; stretches Sb–S"}, {"frequency_cm-1": 258, "symmetry": "Ag", "allowed_in": "Raman", "gruneisen_parameter": null, "slope_cm-1_per_GPa": null, "kinetic_energy_and_motion": "S 80%, Sb 19%; stretches Sb–S"}, {"frequency_cm-1": 271, "symmetry": "Bu", "allowed_in": "infrared", "gruneisen_parameter": null, "slope_cm-1_per_GPa": null, "kinetic_energy_and_motion": "S 82%; stretches Te–S"}, {"frequency_cm-1": 274, "symmetry": "Ag", "allowed_in": "Raman", "gruneisen_parameter": null, "slope_cm-1_per_GPa": null, "kinetic_energy_and_motion": "S 81%, Te 15%"}, {"frequency_cm-1": 282, "symmetry": "Bu", "allowed_in": "infrared", "gruneisen_parameter": null, "slope_cm-1_per_GPa": null, "kinetic_energy_and_motion": "S 85%; stretches Sb–S"}, {"frequency_cm-1": 285, "symmetry": "Ag", "allowed_in": "Raman", "gruneisen_parameter": null, "slope_cm-1_per_GPa": null, "kinetic_energy_and_motion": "S 88%; stretches Sb–S"}, {"frequency_cm-1": 301, "symmetry": "Ag", "allowed_in": "Raman", "gruneisen_parameter": null, "slope_cm-1_per_GPa": null, "kinetic_energy_and_motion": "S 86%; stretches Sb–S"}, {"frequency_cm-1": 307, "symmetry": "Bu", "allowed_in": "infrared", "gruneisen_parameter": null, "slope_cm-1_per_GPa": null, "kinetic_energy_and_motion": "S 81%, Sb 17%; stretches Sb–S"}, {"frequency_cm-1": 323, "symmetry": "Ag", "allowed_in": "Raman", "gruneisen_parameter": null, "slope_cm-1_per_GPa": null, "kinetic_energy_and_motion": "S 88%; stretches Sb–S"}, {"frequency_cm-1": 324, "symmetry": "Bu", "allowed_in": "infrared", "gruneisen_parameter": null, "slope_cm-1_per_GPa": null, "kinetic_energy_and_motion": "S 84%; stretches Sb–S"}, {"frequency_cm-1": 341, "symmetry": "Ag", "allowed_in": "Raman", "gruneisen_parameter": null, "slope_cm-1_per_GPa": null, "kinetic_energy_and_motion": "S 89%; stretches Te–S"}, {"frequency_cm-1": 353, "symmetry": "Bu", "allowed_in": "infrared", "gruneisen_parameter": null, "slope_cm-1_per_GPa": null, "kinetic_energy_and_motion": "S 82%; stretches Sb–S and Te–S"}], "bulk_modulus_GPa": 20, "percent_change_of_axes_for_1_percent_of_volume": {"a": 0.01, "b": 0.12, "c": 0.55}}, "ground_state": {"method": "r²SCAN+rVV10", "program": "dft", "energy_above_hull_meV_per_atom": 102, "magnetic_order": "none"}, "notes_on_the_results": {"notes": ["The line at 5 cm⁻¹ would turn imaginary within the range of volume, so its slope holds only close to the relaxed crystal.", "If it's really a metal, free electrons largely hide the infrared lines.", "An imaginary frequency means that in r²SCAN+rVV10 the crystal would distort along that vibration. Moving the atoms along the vibration at 119i cm⁻¹ would lower the space group to P2_1.", "No shift counts as a value, since the structure is unstable as calculated.", "Its harmonic spectrum, by frozen waves, has a mode of 118i cm⁻¹ at q = (1/2, 0, 1/2), so the crystal may distort at 0 K, and all of this is for the undistorted structure."]}, "run_times": {"this_property": ["r²SCAN+rVV10 relaxation in a fixed cell, 7 runs (20 atoms, 168 k-points): from 29 s (1 step) to 2.1 min (6 steps) on 16 vCPUs (Intel Xeon), summing to 9.1 min.", "r²SCAN+rVV10 finite-difference Γ-point phonons with their ground state, 3 runs (20 atoms, 168 k-points): 50 to 53 min each on 16 vCPUs (Intel Xeon), summing to 2.5 h.", "Together these used 43 vCPU-hours."]}}